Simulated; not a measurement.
{"material": "amorphous Zr₃₀Hf₂₅Si₂₅Mg₂₀ oxide", "family": "amorphous high-κ oxides", "design": {"base": "Zr", "second": "Si", "second_percent": 25, "third": "Mg", "third_percent": 20, "fourth": "Hf", "fourth_percent": 25, "nitrogen": 0}, "nominal_atomic_percent": {"Hf": 8.93, "Mg": 7.14, "O": 64.29, "Si": 8.93, "Zr": 10.71}, "method": "One cell of this glass, which learned potentials quenched from the melt and DFT then relaxed. One cell's values scatter about the glass's. Springs kept the hot anions from pairing. So fast a quench leaves more disorder than a real glass has, and the composition may really crystallise or unmix. VASP then calculated the cells in r²SCAN+rVV10 at one k-point, without spin. A cell counts as relaxed if no force is over 0.15 eV/Å. A learned potential proposes how the ions follow a strain or a field, and directions in which it slides are pinned. That can leave one cell's modulus a fifth too high. The moduli are Voigt's averages, an upper bound. Neighbours are counted within 1.32 times the cation's usual distance to its three nearest anions, and their means are over the cations. The mean bond length averages each kind of bond's median. The formation energy is from the elements' crystals and molecules, whose runs had their own cutoff and k-meshes, with no correction. The electrons' responses are plain r²SCAN's. The spectrum is of independent electrons on a finer mesh, with the empty bands raised by HSE06's shift. Tauc's line is fitted where α is 30,000 to 200,000 per cm, and no gap is given where it ends well below the cells' lowest transitions. The index is at 633 nm, from ε∞ in a finite field, with that spectrum's dispersion.", "check_against_measurements": {"summary": "Against measurements on dense films and bulk glasses of oxides and oxynitrides, this method's mean error, and its root-mean-square error in a change, were: density 1% low and 5% (45 cases); Young's modulus 18% low and 21% (29 cases); index 1% high and 3% (34 cases); dielectric constant κ 3% low and 37% (76 cases); Tauc gap 13% low and 23% (31 cases, and 1 with no value). Over amorphous materials of all sorts, they were 1% high and 2% for 50 bond lengths, and 1% high and 13% for 53 coordination numbers. No formation energy or thermal conductivity was compared.", "properties": {"density": {"bar": "met", "least_change_taken_as_resolved": "12%"}, "Young's modulus": {"bar": "missed, with an error in a change of 21% (23% among films), against a bar of 11% and 64% for predicting no change", "least_change_taken_as_resolved": "26%"}, "refractive index": {"bar": "missed, with an error in a change of 4.1% among films, against a bar of 3.5% and 19% for predicting no change", "least_change_taken_as_resolved": "7%"}, "dielectric constant κ": {"bar": "missed, with an error in a change of 37% (45% among films), against a bar of 15% and 90% for predicting no change", "least_change_taken_as_resolved": "57%"}, "Tauc gap": {"bar": "missed, with an error in a change of 23%, against a bar of 9% and 39% for predicting no change", "least_change_taken_as_resolved": "26%"}, "mean bond length": {"bar": "missed, with an error in a change of 2.7% among films, against a bar of 2% and 22% for predicting no change", "least_change_taken_as_resolved": "4%"}, "mean coordination number": {"bar": "missed, with an error in a change of 13% (15% among films), against a bar of 10% and 69% for predicting no change", "least_change_taken_as_resolved": "17%"}}}, "known_limit": "In the comparison with measurements, five of nine films with much La or Zr had a calculated κ of 1.6 to 1.8 times the measured one, though two of LaLuO₃ had a third too little. So a rise in κ that comes from adding either may not be real.", "atoms_in_the_cell": {"Hf": 9, "Mg": 7, "O": 65, "Si": 9, "Zr": 11}, "density_g_per_cm3": 5.518, "youngs_modulus_gpa": 117.607, "mean_coordination": 5.528, "mean_bond_length_angstrom": 2.008, "formation_energy_ev_per_atom": -3.392, "static_dielectric_constant": 14.817, "refractive_index": 1.931, "tauc_gap_ev": 5.535, "bulk_modulus_gpa": 108.949, "shear_modulus_gpa": 44.545, "electronic_dielectric_constant": 3.633, "hse06_gap_between_levels_at_gamma_ev": 5.191, "failures": [], "structure_from_the_learned_potential": {"cubic_cell_side_angstrom": 10.705, "positions_angstrom": {"Hf": [[2.583, 0.965, 1.117], [10.422, 0.613, 0.24], [8.051, 9.055, 6.138], [6.015, 10.096, 1.045], [9.558, 2.718, 5.203], [3.152, 9.503, 9.509], [5.192, 8.663, 4.222], [4.03, 3.634, 2.2], [3.421, 5.587, 5.522]], "Mg": [[9.136, 5.947, 6.983], [10.574, 10.026, 3.45], [2.109, 7.496, 3.423], [0.152, 6.279, 0.813], [5.5, 0.451, 6.475], [1.679, 3.768, 10.582], [0.103, 0.294, 6.366]], "O": [[7.065, 0.472, 2.364], [0.335, 8.148, 3.794], [3.648, 1.594, 5.473], [10.52, 1.041, 4.52], [9.315, 1.528, 6.891], [9.968, 9.335, 6.819], [8.213, 7.782, 7.825], [8.02, 1.7, 4.267], [6.945, 2.588, 8.502], [9.586, 10.354, 9.372], [0.503, 3.36, 3.966], [1.766, 5.092, 6.783], [3.375, 3.847, 4.317], [4.253, 5.59, 1.196], [10.551, 4.512, 0.08], [9.434, 2.188, 9.908], [3.914, 3.667, 6.765], [10.035, 4.141, 6.763], [4.221, 6.276, 7.415], [1.165, 2.397, 6.265], [10.457, 5.666, 2.825], [5.428, 2.813, 3.615], [5.382, 4.857, 5.24], [9.783, 7.769, 10.687], [7.247, 5.421, 6.933], [10.69, 6.541, 8.077], [1.537, 3.215, 8.544], [9.012, 6.796, 4.98], [7.194, 10.391, 7.353], [2.414, 10.532, 7.648], [0.971, 2.078, 0.681], [1.897, 7.024, 1.553], [6.29, 6.728, 9.746], [2.005, 4.322, 2.02], [6.799, 0.71, 10.307], [5.944, 2.446, 6.076], [4.199, 9.663, 5.818], [6.514, 7.45, 3.449], [5.295, 4.187, 9.436], [3.263, 1.85, 2.769], [7.386, 8.755, 0.681], [5.851, 3.135, 1.144], [3.808, 7.216, 4.354], [9.657, 9.952, 1.553], [4.543, 1.341, 8.336], [8.944, 7.532, 2.389], [4.229, 0.119, 0.099], [6.416, 7.797, 5.931], [3.476, 2.729, 0.307], [1.468, 8.379, 9.049], [2.321, 5.734, 10.042], [8.726, 9.796, 4.237], [3.707, 7.929, 10.619], [8.278, 4.13, 4.39], [1.692, 10.322, 5.266], [2.264, 7.987, 6.56], [8.982, 2.799, 1.609], [6.817, 5.063, 2.492], [1.531, 10.471, 10.506], [1.436, 0.197, 2.623], [4.768, 9.529, 2.496], [1.731, 5.765, 4.292], [7.992, 4.449, 10.511], [4.75, 8.993, 8.419], [6.437, 10.318, 4.849]], "Si": [[9.274, 3.539, 0.172], [3.085, 6.579, 0.55], [8.907, 8.539, 1.127], [4.679, 3.006, 5.114], [9.893, 7.049, 3.61], [2.674, 9.535, 6.304], [7.59, 0.198, 3.871], [0.853, 3.793, 7.161], [1.058, 4.714, 3.275]], "Zr": [[7.329, 3.107, 2.763], [5.938, 4.044, 7.435], [8.206, 1.057, 8.513], [6.252, 5.255, 0.298], [2.947, 1.983, 7.456], [10.042, 8.397, 8.65], [5.413, 2.165, 10.02], [2.028, 6.667, 8.158], [5.867, 7.441, 7.959], [7.027, 5.889, 4.502], [1.841, 1.525, 4.207]]}}, "structure_relaxed_by_dft": {"cubic_cell_side_angstrom": 10.702, "positions_angstrom": {"Hf": [[2.582, 0.978, 1.113], [10.417, 0.624, 0.25], [8.064, 9.037, 6.132], [6.0, 10.083, 1.035], [9.555, 2.714, 5.201], [3.153, 9.515, 9.509], [5.193, 8.662, 4.219], [4.034, 3.642, 2.201], [3.413, 5.586, 5.515]], "Mg": [[9.112, 5.93, 7.03], [10.57, 10.031, 3.447], [2.109, 7.513, 3.429], [0.166, 6.287, 0.806], [5.5, 0.442, 6.474], [1.691, 3.777, 10.589], [0.105, 0.291, 6.361]], "O": [[7.058, 0.46, 2.356], [0.335, 8.154, 3.787], [3.642, 1.593, 5.463], [10.515, 1.04, 4.518], [9.305, 1.526, 6.887], [9.975, 9.335, 6.823], [8.224, 7.763, 7.812], [8.022, 1.696, 4.259], [6.93, 2.575, 8.505], [9.582, 10.349, 9.382], [0.511, 3.358, 3.967], [1.768, 5.084, 6.783], [3.374, 3.855, 4.308], [4.263, 5.6, 1.209], [10.558, 4.521, 0.079], [9.441, 2.192, 9.892], [3.909, 3.658, 6.753], [10.023, 4.141, 6.764], [4.228, 6.255, 7.409], [1.157, 2.398, 6.263], [10.455, 5.665, 2.823], [5.427, 2.805, 3.616], [5.379, 4.856, 5.238], [9.781, 7.767, 10.689], [7.227, 5.425, 6.952], [10.694, 6.528, 8.09], [1.537, 3.207, 8.546], [9.002, 6.801, 4.982], [7.194, 10.37, 7.352], [2.403, 10.526, 7.64], [0.973, 2.093, 0.679], [1.9, 7.027, 1.563], [6.283, 6.737, 9.742], [2.013, 4.327, 2.014], [6.798, 0.703, 10.311], [5.945, 2.436, 6.084], [4.205, 9.659, 5.822], [6.514, 7.453, 3.432], [5.294, 4.193, 9.441], [3.257, 1.865, 2.763], [7.376, 8.744, 0.686], [5.853, 3.134, 1.145], [3.807, 7.221, 4.356], [9.652, 9.945, 1.555], [4.532, 1.327, 8.335], [8.936, 7.524, 2.393], [4.23, 0.129, 0.096], [6.418, 7.797, 5.914], [3.48, 2.737, 0.303], [1.474, 8.375, 9.055], [2.339, 5.745, 10.048], [8.728, 9.79, 4.238], [3.717, 7.957, 10.645], [8.274, 4.128, 4.383], [1.695, 10.319, 5.252], [2.272, 7.98, 6.561], [8.983, 2.782, 1.597], [6.807, 5.054, 2.491], [1.527, 10.49, 10.486], [1.425, 0.201, 2.607], [4.755, 9.546, 2.5], [1.729, 5.771, 4.294], [7.998, 4.453, 10.501], [4.733, 8.978, 8.411], [6.435, 10.315, 4.849]], "Si": [[9.282, 3.539, 0.165], [3.098, 6.593, 0.561], [8.9, 8.534, 1.134], [4.68, 3.003, 5.115], [9.891, 7.049, 3.615], [2.674, 9.531, 6.296], [7.586, 0.193, 3.866], [0.845, 3.794, 7.164], [1.06, 4.716, 3.271]], "Zr": [[7.327, 3.085, 2.758], [5.923, 4.042, 7.441], [8.199, 1.043, 8.513], [6.258, 5.262, 0.299], [2.937, 1.975, 7.458], [10.045, 8.394, 8.656], [5.411, 2.165, 10.02], [2.033, 6.664, 8.161], [5.867, 7.429, 7.942], [7.027, 5.881, 4.489], [1.84, 1.534, 4.199]]}}, "run_times": ["melt and quench on the learned potential PET-MAD-S 1.6 (with VASP's single points, to correct its pressure), 6 runs (98 to 103 atoms): 5,741 to 18,118 s each on 4 vCPUs (AMD EPYC).", "r²SCAN+rVV10 relaxation in VASP, 6 runs (98 to 103 atoms): 280 to 866 s each on 16 vCPUs (AMD EPYC, Intel Xeon).", "r²SCAN response to a field in VASP, 4 runs (98 to 101 atoms): 1,260 to 2,669 s each on 16 vCPUs (AMD EPYC, Intel Xeon).", "r²SCAN+rVV10 force constants in VASP, 4 runs (98 to 101 atoms): 422 to 864 s each on 16 vCPUs (AMD EPYC).", "r²SCAN+rVV10 elastic constants in VASP, 6 runs (98 to 103 atoms): 694 to 1,711 s each on 16 vCPUs (AMD EPYC).", "HSE06 levels in VASP, 4 runs (98 to 101 atoms): 180 to 291 s each on 16 vCPUs (AMD EPYC).", "r²SCAN optical spectrum in VASP, 4 runs (98 to 101 atoms): 577 to 1,504 s each on 16 vCPUs (AMD EPYC)."]}